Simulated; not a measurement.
{"material": "amorphous Ni₅₀Ti₂₈N₂₂", "nominal_atomic_percent": {"N": 22.0, "Ni": 50.0, "Ti": 28.0}, "how_its_cells_were_made": "The learned potential PET-MAD-S 1.6 cooled 6 melts of about 100 atoms (starting temperature 2500 to 2800 K) at 55 to 61 K/ps, with its pressure corrected to DFT's, to 45% of their starting temperature, and then to 300 K in a few ps. VASP, in r²SCAN at one k-point, without spin, then relaxed each glass's atoms and volume at 0 K. Springs keep nitrogen atoms from pairing while a cell is hot, so a real melt might lose that nitrogen as gas. So fast a quench leaves more disorder than a real glass has, and the composition may really crystallise or unmix.", "caution": "Some of these results are doubtful; see the notes after them.", "cell": "Number 5 of 6. One cell's values scatter about the glass's.", "atoms_in_the_cell": {"N": 22, "Ni": 50, "Ti": 28}, "structure": {"method": "A learned potential's quench, relaxed in r²SCAN by VASP.", "cubic_cell_side_angstrom": 10.312, "positions_angstrom": {"N": [[6.02, 2.34, 5.46], [2.99, 9.69, 2.62], [9.83, 10.28, 3.95], [2.7, 8.63, 5.53], [4.93, 7.6, 3.81], [8.73, 7.04, 4.01], [4.11, 3.45, 3.49], [3.67, 0.95, 4.78], [6.6, 2.96, 1.4], [1.78, 3.23, 5.27], [1.14, 0.7, 6.29], [3.71, 0.92, 0.59], [8.22, 0.53, 7.41], [5.33, 0.03, 7.03], [6.51, 5.13, 3.29], [3.45, 2.01, 7.3], [7.2, 9.6, 4.92], [0.91, 8.23, 3.35], [2.57, 5.9, 3.78], [1.6, 1.8, 2.93], [5.77, 0.85, 3.01], [6.08, 1.3, 9.35]], "Ni": [[1.4, 5.2, 0.96], [4.64, 8.82, 8.06], [6.49, 7.4, 8.78], [3.52, 2.71, 0.39], [8.53, 6.99, 7.72], [9.68, 4.2, 0.27], [6.16, 4.13, 5.98], [8.32, 2.15, 1.06], [1.25, 7.54, 1.62], [4.57, 4.24, 1.8], [3.52, 4.96, 10.09], [5.62, 6.57, 2.28], [4.32, 6.52, 8.54], [6.17, 9.53, 9.83], [3.26, 6.26, 1.82], [8.05, 5.75, 9.63], [9.18, 7.78, 5.68], [8.96, 2.93, 3.17], [6.53, 6.57, 6.35], [5.79, 5.67, 0.12], [0.23, 6.09, 6.67], [10.11, 2.14, 9.4], [10.1, 4.73, 2.61], [8.08, 3.46, 8.96], [5.76, 9.17, 2.23], [8.31, 4.76, 6.88], [2.16, 5.08, 5.61], [7.99, 0.8, 9.32], [0.17, 8.24, 7.69], [4.82, 7.74, 0.3], [2.33, 9.33, 8.64], [0.62, 2.53, 1.48], [1.64, 3.51, 9.62], [2.49, 7.13, 9.88], [7.25, 7.58, 0.94], [6.23, 4.99, 8.17], [9.46, 6.5, 1.09], [1.78, 0.96, 10.16], [0.66, 8.81, 10.08], [7.91, 2.61, 5.19], [10.15, 3.97, 5.34], [4.32, 5.47, 6.56], [9.87, 0.35, 0.58], [4.57, 7.92, 5.74], [8.79, 0.14, 5.63], [4.06, 3.59, 8.11], [10.25, 4.18, 8.07], [9.06, 2.28, 7.15], [2.2, 5.19, 8.01], [7.83, 9.88, 1.23]], "Ti": [[4.17, 0.94, 8.88], [8.66, 8.49, 9.67], [6.1, 3.0, 3.42], [1.57, 2.57, 7.17], [6.84, 7.81, 4.26], [2.13, 3.84, 3.37], [7.51, 4.73, 1.58], [0.31, 6.25, 9.29], [10.28, 0.22, 7.93], [7.99, 0.6, 3.3], [3.27, 9.31, 0.75], [6.99, 9.17, 6.95], [3.11, 0.11, 6.42], [5.59, 0.49, 4.97], [4.53, 5.52, 4.2], [2.47, 7.41, 7.1], [8.1, 5.2, 4.5], [0.75, 9.19, 5.25], [2.96, 8.01, 3.66], [9.31, 8.38, 2.69], [5.81, 1.12, 1.05], [0.53, 6.37, 4.06], [3.58, 1.24, 2.83], [6.53, 1.74, 7.39], [0.43, 1.73, 4.6], [5.86, 3.34, 9.84], [3.91, 2.84, 5.5], [1.03, 10.25, 2.45]]}}, "density": {"method": "The volume that VASP's r²SCAN gave after the learned potential's quench.", "known_error": "Against 31 measured amorphous metals it was 3% high on average, and its root-mean-square error in a change was 9%.", "g_per_cm3": 6.94}, "resistivity": {"method": "Calculated by the Kubo–Greenwood formula, in r²SCAN without spin, by our plane-wave PAW DFT code, at 500 eV on a shifted 3×3×3 mesh. The formula's delta function is broadened to a half-width of 0.1 eV at 1/e of its height. The conductivity is averaged over the axes. The structure is VASP's relaxed one, with no thermal motion, so the temperature enters only by the Fermi function. Spin–orbit coupling, localisation beyond the cell, and a real sample's impurities, voids and surfaces are left out.", "known_error": "It narrowly missed our bar on 93 measured amorphous metals with under 40% of Mn, Fe and Co. It was about 10% low on average, and the root-mean-square error of the logarithm was 26% (32% among films), against 53% for one constant. By a split made afterwards, the 71 that are based on transition metals give 21% against 28%, with 83% of clearly different pairs in the right order, where our bar is 85%. All ten that measure over 300 µΩ cm came out at 0.4 to 0.7 of that. Only one of the 93 held nitrogen, and none was a boride or phosphide of an early transition metal.", "at_300_k_microohm_cm": 191.0, "at_other_broadenings_microohm_cm": {"0.05 eV": 191.0, "0.2 eV": 192.0, "0.4 eV": 183.0}, "notes_on_the_results": {"cautions": ["Among the checked alloys that were calculated at 100 to 200 µΩ cm, one constant did as well as this method (22%), so a small difference from another such alloy may not be real."]}}, "density_of_states": {"method": "Our sums over the same levels, in r²SCAN without spin, by our plane-wave PAW DFT code, each broadened by exp(−x²/s²) with s = 0.15 eV, and counting both spins.", "known_error": "It wasn't checked against measurements. A measured Sommerfeld coefficient is larger than the bare one, by the electrons' coupling to vibrations and spins.", "at_the_fermi_level_per_ev_and_atom": 0.69}, "notes_on_the_results": {"caution": ["Some or all of this alloy's cells have partly unmixed, into domains about as wide as a cell. So the values can depend on the cell's size, and needn't be a uniform glass's."]}, "run_times": ["r²SCAN ground state and Kubo–Greenwood sums in our DFT code (100 atoms): 165 s on 16 vCPUs (AMD EPYC)."]}